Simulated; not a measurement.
{"molecule": "NiHI", "what": "How hydridoiodonickel ionises, takes up an electron and breaks into ions, in the gas", "formula": "HINi", "about": "Each species is calculated as one molecule in vacuum, in its lowest form found. Molecules are chosen to fill series, and some have never been made.", "series": ["The ions of MHI, in the gas", "The ions of NiIX, in the gas", "The ions of NiHX, in the gas", "The ions of NiH₂₋ₙIₙ, in the gas", "Ions by the loss of H from MHI, in the gas", "Ions by the loss of X from NiIX, in the gas", "Ions by the loss of H from NiHX, in the gas", "Ions by the loss of I from MHI, in the gas", "Ions by the loss of I from NiIX, in the gas", "Ions by the loss of X from NiHX, in the gas"], "method": {"program": "PySCF 2.15.1, with density fitting. Our own code converges most of its orbitals, by direct minimisation, moves the atoms, and does some of its sums in a faster order.", "structures": "Relaxed in ωB97X-D3(BJ) and def2-TZVP (def2-SVP on C and H past 12 atoms), with core potentials beyond Kr, and with diffuse s and p functions for an anion. Differences of its forces gave the harmonic vibrations. Hirshfeld's charges and spins rest on spherical, spin-restricted Hartree–Fock atoms in their ground configurations, with fractional fillings.", "search": "A neutral's shapes, conformers and spins were searched with the learned potential OrbMol-v2, and then with DFT. Each ion was relaxed in its likely spins, first in def2-SVP, from the neutral's structure, from forms that the potential proposed and, with up to 8 atoms, from stretched and bent ones. It's the lowest form that any start reached, even if its bonds changed. Other isomers weren't searched for, and may lie lower.", "energies": "Differences of single points on those structures, with all electrons and scalar relativity (X2C), in x2c-TZVPPall with diffuse s, p and d functions (on H, x2c-TZVPall with a diffuse s). Each electronic state is the lowest found in ωB97X-D3(BJ), and the other methods start from it. Open shells are unrestricted, and so is a singlet where that was found to lower it. The main method is ωB97M-V, whose VV10 term is added after convergence, and B2GP-PLYP is a double hybrid. Each species has the spin that is lowest in ωB97M-V, unless all three other functionals put another lower. PBE0, and r²SCAN more so, tend to spread a hole or an extra electron too widely, which makes such ions too stable. An anion counts only if it holds its electron, in ωB97M-V and at its own structure, since the energy of one that doesn't depends on the basis.", "CCSD(T)": "On BHandHLYP's determinant of the same state, in x2c-QZVPPall with diffuse s to f functions (on H, x2c-TZVPPall with diffuse s and p). The empty orbitals are cut to the natural ones with fillings over about 10⁻⁴, and MP2 adds the rest. The valence is correlated, with the outer core of groups 1 to 12 and the filled d shell of groups 13 and 14. It isn't extrapolated to a complete basis.", "shared_terms": "Every method's value includes the same spin–orbit shift, from two-component X2C with Boettger's screening, in a split-valence basis, with 30% exact and 70% non-collinear Slater exchange, whose spin part is scaled where a transition metal's spin would otherwise change. In tests that scaling itself lowered a state by up to 0.14 eV (2% of an ionisation energy), and which states had it isn't recorded. The shift can also miss much of a degenerate level's lowering, which matters most in small radicals of heavy metals. Adiabatic values and thresholds are for 0 K, with the same unscaled zero-point energies. Vertical ones have none. An affinity is positive where the anion lies below the neutral.", "neutrals_whose_search_was_refined_in_PBE0-D3(BJ)_in_dft": ["NiHI", "NiI"]}, "checks_against_measurements": ["On 24 measured vertical ionisation energies of transition metals' compounds (d⁰ and d¹⁰ halides and oxides, metallocenes and two carbonyls), ωB97M-V is off by a mean of 0.22 eV (2.3%), which passes the limit of 5% that was set beforehand, as do its trends. It had no case like this one, so this counts as unchecked.", "On 23 measured adiabatic ionisation energies of transition metals' compounds (small oxides, carbonyls, Cp compounds and three monofluorides), ωB97M-V is off by a mean of 0.22 eV (2.9%), which passes the limit of 5% that was set beforehand, as do its trends. It had no case like this one, so this counts as unchecked.", "On 36 measured adiabatic electron affinities of transition metals' compounds (mostly oxides and carbonyls, with only two halides), ωB97M-V is off by a mean of 0.20 eV (9.8%), which passes the limit of 12% that was set beforehand, as do its trends. It had no case like this one, so this counts as unchecked.", "On 14 measured vertical detachment energies (two thirds of them of metal halides' closed-shell anions), ωB97M-V is off by a mean of 0.13 eV (2.7%), but that is too few to judge. It gave no value for 1 more. Its mean signed error is -2.0%, and its largest is 0.22 eV. Its differences between related molecules are 17% off, and 5 of the 5 that are clearly not zero have the right sign. The other methods' mean errors are PBE0-D3(BJ) 11.1% on 14, r²SCAN-D4 15.0% on 14, B2GP-PLYP-D3(BJ) 5.4% on 14, CCSD(T) 1.2% on 14.", "On 16 measured thresholds of dissociative ionisation (of halomethanes, three hydrides and three carbonyls), ωB97M-V is off by a mean of 0.25 eV (2.1%), which passes the limit of 3% that was set beforehand, as do its trends. It had no case like this one, so this counts as unchecked.", "Vertical affinities and the other thresholds have no check of their own."], "check_of_the_search": "120 of these molecules, of up to 25 atoms, were drawn at random and calculated again from other starts, with twice the search. Of 63 main-group ones, 59 kept their ionisation energies and adiabatic affinity within 0.05 eV (about 0.5% of an ionisation energy), and in 1 a value changed by over 0.2 eV or only one search found the ion. Of 57 with a transition metal, 54 kept their ionisation energies and adiabatic affinity within 0.05 eV (about 0.5% of an ionisation energy), and in none a value changed by over 0.2 eV or only one search found the ion.", "check_in_a_second_code": "Psi4 1.11 repeated ωB97M-V's single points for 56 small molecules drawn at random, from its own first guess and with no search for the electronic state. Of 99 adiabatic ionisation energies and affinities, 88 agree within 0.02 eV (about 0.2% of an ionisation energy, or 1% of an affinity), and 9 differ by over 0.1 eV. In 8 of those Psi4's total energies are the higher, as they would be if it stopped in a higher state. The median difference is 0.3 meV. ", "doubts": ["ωB97X-D3(BJ)'s bonds from iodine to heavy atoms are often 1 to 2% shorter than PBE0-D3(BJ)'s, and probably too short and stiff. We estimate that this lowers every method's vertical affinity and detachment energy by about 0.05 eV for each iodine, and by up to 0.3 eV (10 to 17%) in SnI4.", "Some of these results are doubtful; see the notes after them."], "ionisation": {"vertical_ionisation_energy": {"eV": {"ωB97M-V": 9.39, "PBE0-D3(BJ)": 9.42, "r²SCAN-D4": 9.44, "B2GP-PLYP-D3(BJ)": 9.45, "CCSD(T)": 9.43}, "agreement": "They agree on its sign, and span 0.06 eV (1% of ωB97M-V's).", "of_which_eV": {"spin–orbit": -0.28}}, "adiabatic_ionisation_energy": {"the_ion_is": "rearranged", "eV": {"ωB97M-V": 7.96, "PBE0-D3(BJ)": 8.08, "r²SCAN-D4": 8.6, "B2GP-PLYP-D3(BJ)": 7.54, "CCSD(T)": 7.99}, "agreement": "They agree on its sign, and span 1.06 eV (13% of ωB97M-V's).", "of_which_eV": {"zero-point": 0.03, "spin–orbit": -0.01}}, "the_ion's_relaxation_from_the_neutral's_structure_in_ωB97M-V_eV": -1.74, "the_orbital_that_is_emptied_in_ωB97M-V": {"percent_on": {"I 5p": 96}, "rms_radius_Å": 1.5, "without_that_electron_it_is_a": "quartet"}, "notes": ["NiHI⁺ has 1 stretched or broken Ni–H bond (3.08 Å) and 1 new I–H contact at a bonding distance (1.61 Å).", "A spectrum is unlikely to show the adiabatic value, since that form is so unlike the neutral, and a barrier may lie between them.", "In the search's def2-SVP, the lowest form with the neutral's bonds is a quartet 1.6 eV higher, which may not be a minimum."]}, "attachment": {"vertical_electron_affinity": {"eV": {"ωB97M-V": 2.49, "PBE0-D3(BJ)": 2.34, "r²SCAN-D4": 2.24, "B2GP-PLYP-D3(BJ)": 2.95, "CCSD(T)": 2.56}, "agreement": "They agree on its sign, and span 0.71 eV (29% of ωB97M-V's).", "of_which_eV": {"spin–orbit": -0.01}}, "adiabatic_electron_affinity": {"eV": {"ωB97M-V": 2.74, "PBE0-D3(BJ)": 2.58, "r²SCAN-D4": 2.45, "B2GP-PLYP-D3(BJ)": 3.19, "CCSD(T)": 2.79}, "agreement": "They agree on its sign, and span 0.74 eV (27% of ωB97M-V's).", "of_which_eV": {"zero-point": -0.02, "spin–orbit": -0.01}}, "anion's_vertical_detachment_energy": {"eV": {"ωB97M-V": 2.83, "PBE0-D3(BJ)": 2.69, "r²SCAN-D4": 2.69, "B2GP-PLYP-D3(BJ)": 3.19, "CCSD(T)": 2.86}, "agreement": "They agree on its sign, and span 0.50 eV (18% of ωB97M-V's).", "of_which_eV": {"spin–orbit": 0.0}}, "the_ion's_relaxation_from_the_neutral's_structure_in_ωB97M-V_eV": -0.27, "the_extra_electron's_orbital_in_the_relaxed_anion_in_ωB97M-V": {"percent_on": {"Ni 3d": 66, "Ni 4s": 30}, "rms_radius_Å": 1.2, "without_that_electron_it_is_a": "triplet"}}, "breaking": {"a_threshold_is": "The least energy that an electron has to bring, for two parts at rest in their lowest forms. An ion can appear later than that, since no barrier or rate of breaking is calculated, and attachment happens only at the molecule's resonances, which aren't calculated either. A negative threshold means that the step gives out energy. To break a bond into neutrals or an ion pair, an electron usually has to excite the molecule first, which can take several eV more than the energy given. Only the breaks that are listed were calculated, and another, such as one within a ligand or the loss of H2 or HX, may need less.", "breaks": [{"parts": [{"species": "NiI", "name": "nickel monoiodide", "spins": {"NiI": "doublet", "NiI⁺": "triplet", "NiI⁻": "triplet"}, "in_ωB97M-V_eV": {"adiabatic ionisation energy": 8.59, "adiabatic electron affinity": 1.36}}, {"species": "H", "name": "hydrogen atom", "spins": {"H": "doublet", "H⁺": "singlet", "H⁻": "singlet"}, "in_ωB97M-V_eV": {"adiabatic ionisation energy": 13.45, "adiabatic electron affinity": 0.76}}], "thresholds": [{"bond dissociation energy at 0 K": "NiHI → NiI + H", "eV": {"ωB97M-V": 2.12, "PBE0-D3(BJ)": 2.17, "r²SCAN-D4": 2.58, "B2GP-PLYP-D3(BJ)": 1.61, "CCSD(T)": 2.15}, "agreement": "They agree on its sign, and span 0.97 eV (46% of ωB97M-V's).", "of_which_eV": {"zero-point": -0.14, "spin–orbit": -0.03}}, {"dissociative ionisation": "e⁻ + NiHI → NiI⁺ + H + 2 e⁻", "eV": {"ωB97M-V": 10.71, "PBE0-D3(BJ)": 10.6, "r²SCAN-D4": 10.69, "B2GP-PLYP-D3(BJ)": 10.88, "CCSD(T)": 10.81}, "agreement": "They agree on its sign, and span 0.28 eV (3% of ωB97M-V's).", "of_which_eV": {"zero-point": -0.14, "spin–orbit": -0.19}, "dissociation_energy_of_NiHI⁺_into_these_in_ωB97M-V_eV": 2.75}, {"dissociative ionisation": "e⁻ + NiHI → NiI + H⁺ + 2 e⁻", "eV": {"ωB97M-V": 15.57, "PBE0-D3(BJ)": 15.81, "r²SCAN-D4": 16.18, "B2GP-PLYP-D3(BJ)": 15.19, "CCSD(T)": 15.75}, "agreement": "They agree on its sign, and span 0.99 eV (6% of ωB97M-V's).", "of_which_eV": {"zero-point": -0.14, "spin–orbit": -0.03}, "dissociation_energy_of_NiHI⁺_into_these_in_ωB97M-V_eV": 7.61}, {"dissociative attachment": "e⁻ + NiHI → NiI⁻ + H", "eV": {"ωB97M-V": 0.76, "PBE0-D3(BJ)": 0.73, "r²SCAN-D4": 0.93, "B2GP-PLYP-D3(BJ)": 1.11, "CCSD(T)": 0.79}, "agreement": "They agree on its sign, and span 0.38 eV (50% of ωB97M-V's).", "of_which_eV": {"zero-point": -0.14, "spin–orbit": 0.01}, "dissociation_energy_of_NiHI⁻_into_these_in_ωB97M-V_eV": 3.5}, {"dissociative attachment": "e⁻ + NiHI → NiI + H⁻", "eV": {"ωB97M-V": 1.36, "PBE0-D3(BJ)": 1.58, "r²SCAN-D4": 1.9, "B2GP-PLYP-D3(BJ)": 1.1, "CCSD(T)": 1.43}, "agreement": "They agree on its sign, and span 0.80 eV (59% of ωB97M-V's).", "of_which_eV": {"zero-point": -0.14, "spin–orbit": -0.03}, "dissociation_energy_of_NiHI⁻_into_these_in_ωB97M-V_eV": 4.1}, {"ion pair": "e⁻ + NiHI → NiI⁺ + H⁻ + e⁻", "eV": {"ωB97M-V": 9.95, "PBE0-D3(BJ)": 10.02, "r²SCAN-D4": 10.01, "B2GP-PLYP-D3(BJ)": 10.38, "CCSD(T)": 10.09}, "agreement": "They agree on its sign, and span 0.43 eV (4% of ωB97M-V's).", "of_which_eV": {"zero-point": -0.14, "spin–orbit": -0.19}}]}, {"parts": [{"species": "NiH", "name": "nickel monohydride", "spins": {"NiH": "doublet", "NiH⁺": "triplet", "NiH⁻": "triplet"}, "in_ωB97M-V_eV": {"adiabatic ionisation energy": 8.58, "adiabatic electron affinity": 0.34}}, {"species": "I", "name": "iodine atom", "spins": {"I": "doublet", "I⁺": "triplet", "I⁻": "singlet"}, "in_ωB97M-V_eV": {"adiabatic ionisation energy": 10.32, "adiabatic electron affinity": 2.92}}], "thresholds": [{"bond dissociation energy at 0 K": "NiHI → NiH + I", "eV": {"ωB97M-V": 2.11, "PBE0-D3(BJ)": 2.34, "r²SCAN-D4": 2.58, "B2GP-PLYP-D3(BJ)": 2.58, "CCSD(T)": 2.14}, "agreement": "They agree on its sign, and span 0.47 eV (22% of ωB97M-V's).", "of_which_eV": {"zero-point": -0.04, "spin–orbit": -0.28}}, {"dissociative ionisation": "e⁻ + NiHI → NiH⁺ + I + 2 e⁻", "eV": {"ωB97M-V": 10.69, "PBE0-D3(BJ)": 10.83, "r²SCAN-D4": 11.12, "B2GP-PLYP-D3(BJ)": 10.72, "CCSD(T)": 10.73}, "agreement": "They agree on its sign, and span 0.43 eV (4% of ωB97M-V's).", "of_which_eV": {"zero-point": -0.03, "spin–orbit": -0.28}, "dissociation_energy_of_NiHI⁺_into_these_in_ωB97M-V_eV": 2.73}, {"dissociative ionisation": "e⁻ + NiHI → NiH + I⁺ + 2 e⁻", "eV": {"ωB97M-V": 12.43, "PBE0-D3(BJ)": 12.7, "r²SCAN-D4": 12.97, "B2GP-PLYP-D3(BJ)": 12.85, "CCSD(T)": 12.4}, "agreement": "They agree on its sign, and span 0.57 eV (5% of ωB97M-V's).", "of_which_eV": {"zero-point": -0.04, "spin–orbit": -0.49}, "dissociation_energy_of_NiHI⁺_into_these_in_ωB97M-V_eV": 4.47}, {"dissociative attachment": "e⁻ + NiHI → NiH⁻ + I", "eV": {"ωB97M-V": 1.76, "PBE0-D3(BJ)": 1.87, "r²SCAN-D4": 1.97, "B2GP-PLYP-D3(BJ)": 2.2, "CCSD(T)": 1.71}, "agreement": "They agree on its sign, and span 0.49 eV (28% of ωB97M-V's).", "of_which_eV": {"zero-point": -0.06, "spin–orbit": -0.29}, "dissociation_energy_of_NiHI⁻_into_these_in_ωB97M-V_eV": 4.5}, {"dissociative attachment": "e⁻ + NiHI → NiH + I⁻", "eV": {"ωB97M-V": -0.82, "PBE0-D3(BJ)": -0.63, "r²SCAN-D4": -0.42, "B2GP-PLYP-D3(BJ)": -0.33, "CCSD(T)": -0.8}, "agreement": "They agree on its sign, and span 0.49 eV (60% of ωB97M-V's).", "of_which_eV": {"zero-point": -0.04, "spin–orbit": 0.02}, "dissociation_energy_of_NiHI⁻_into_these_in_ωB97M-V_eV": 1.92}, {"ion pair": "e⁻ + NiHI → NiH⁺ + I⁻ + e⁻", "eV": {"ωB97M-V": 7.76, "PBE0-D3(BJ)": 7.87, "r²SCAN-D4": 8.12, "B2GP-PLYP-D3(BJ)": 7.81, "CCSD(T)": 7.79}, "agreement": "They agree on its sign, and span 0.36 eV (5% of ωB97M-V's).", "of_which_eV": {"zero-point": -0.03, "spin–orbit": 0.03}}]}], "notes": ["In ωB97M-V the lowest dissociative ionisation here is e⁻ + NiHI → NiH⁺ + I + 2 e⁻, at 10.69 eV. Another is lower in PBE0-D3(BJ) and r²SCAN-D4.", "In ωB97M-V the lowest dissociative attachment here is e⁻ + NiHI → NiH + I⁻, at -0.82 eV. It's the lowest in the other methods too."]}, "structures": [{"species": "NiHI", "spin": "triplet", "⟨S²⟩_in_ωB97M-V": 2.01, "spins_relaxed": ["singlet", "triplet"], "electronic_energies_of_other_low_spins_over_this_one_eV": {"singlet": {"ωB97M-V": 0.48, "PBE0-D3(BJ)": 0.5, "r²SCAN-D4": 0.43, "B2GP-PLYP-D3(BJ)": 0.66, "note": "This is a mixture of spins (⟨S²⟩ is 0.65 in ωB97M-V), so the pure singlet's gap may differ much."}}, "in_ωB97X-D3(BJ)": {"parts": [{"part": "Ni", "count": 1, "Hirshfeld_charge_e": 0.34, "Hirshfeld_spin": 1.78}, {"part": "H", "count": 1, "distances_Å": {"Ni–H": 1.512}, "Hirshfeld_charge_e": -0.12, "Hirshfeld_spin": 0.09}, {"part": "I", "count": 1, "distances_Å": {"Ni–I": 2.426}, "Hirshfeld_charge_e": -0.23, "Hirshfeld_spin": 0.13}], "angles_degrees": {"H–Ni–I": [148]}, "zero_point_energy_eV": 0.155, "harmonic_wavenumbers_cm⁻¹": "261 316 1925", "atoms_Å": "Ni 0.000 0.000 0.000; H 1.471 0.311 0.161; I -2.128 0.600 -0.999"}}, {"species": "NiHI⁺", "spin": "doublet", "⟨S²⟩_in_ωB97M-V": 0.76, "spins_relaxed": ["doublet", "quartet"], "starts_relaxed": {"by the learned potential": 28, "by DFT": 15}, "in_ωB97X-D3(BJ)": {"parts": [{"part": "Ni", "count": 1, "Hirshfeld_charge_e": 0.55, "Hirshfeld_spin": 1.0}, {"part": "H", "count": 1, "distances_Å": {"Ni–H": 3.081}, "Hirshfeld_charge_e": 0.12, "Hirshfeld_spin": 0.0}, {"part": "I", "count": 1, "distances_Å": {"Ni–I": 2.484}, "Hirshfeld_charge_e": 0.33, "Hirshfeld_spin": 0.0}], "angles_degrees": {"H–Ni–I": [31]}, "zero_point_energy_eV": 0.186, "harmonic_wavenumbers_cm⁻¹": "205 462 2340", "atoms_Å": "Ni 0.000 0.000 0.000; H 1.526 2.330 -1.316; I -0.044 1.996 -1.478"}}, {"species": "NiHI⁻", "spin": "doublet", "⟨S²⟩_in_ωB97M-V": 0.76, "spins_relaxed": ["doublet", "quartet"], "starts_relaxed": {"by the learned potential": 24, "by DFT": 9}, "in_ωB97X-D3(BJ)": {"parts": [{"part": "Ni", "count": 1, "Hirshfeld_charge_e": -0.24, "Hirshfeld_spin": 1.01}, {"part": "H", "count": 1, "distances_Å": {"Ni–H": 1.542}, "Hirshfeld_charge_e": -0.24, "Hirshfeld_spin": -0.01}, {"part": "I", "count": 1, "distances_Å": {"Ni–I": 2.488}, "Hirshfeld_charge_e": -0.52, "Hirshfeld_spin": -0.01}], "angles_degrees": {"H–Ni–I": [180]}, "zero_point_energy_eV": 0.173, "harmonic_wavenumbers_cm⁻¹": "217 435 438 1706", "atoms_Å": "Ni 0.000 0.000 0.000; H 1.359 -0.373 0.627; I -2.193 0.604 -1.009"}}], "notes_on_the_results": {"doubts": ["The spin–orbit shift, which is only rough for a transition metal's ions, is 0.49 eV for e⁻ + NiHI → NiH + I⁺ + 2 e⁻.", "In r²SCAN-D4, NiHI slid away from the electronic state that it started in.", "The methods disagree on the spin of NiI⁺: the singlet is lower in B2GP-PLYP-D3(BJ), by up to 0.43 eV. The relaxed NiI⁺ is taken as the triplet in every method.", "In B2GP-PLYP-D3(BJ), NiI⁺ slid away from the electronic state that it started in.", "The methods disagree on the spin of NiI⁻: the singlet is lower in B2GP-PLYP-D3(BJ), by up to 0.68 eV. The relaxed NiI⁻ is taken as the triplet in every method.", "In B2GP-PLYP-D3(BJ), NiI⁻ slid away from the electronic state that it started in.", "In the reference determinant of B2GP-PLYP-D3(BJ), NiH is a mixture of spins (⟨S²⟩ is 1.41, against 0.75 for a pure doublet), which makes B2GP-PLYP-D3(BJ) less sure.", "The methods disagree on the spin of NiH⁻: the singlet is lower in B2GP-PLYP-D3(BJ), by up to 0.58 eV. The relaxed NiH⁻ is taken as the triplet in every method."]}, "run_times": ["ωB97X-D3(BJ) relaxations of a neutral species, with its vibrations, and its single points in four functionals and with spin–orbit coupling, and its ions at that structure, its Hartree–Fock orbitals and its dipole in small fields, in PySCF, 5 runs (1 to 3 atoms): 6 to 1,021 s each on 4 vCPUs (AMD EPYC, Intel Xeon).", "CCSD(T) in a quadruple-zeta basis, in PySCF, 6 runs (2 to 3 atoms): 116 to 637 s each on 8 vCPUs (AMD EPYC, Intel Xeon).", "search over the ions' shapes, conformers and spins, with the learned potential OrbMol-v2 (3 atoms): 28 s on 4 vCPUs (AMD EPYC).", "ωB97X-D3(BJ) relaxations of a cation, with its vibrations, and its single points in four functionals and with spin–orbit coupling, in PySCF, 5 runs (1 to 3 atoms): 4 to 598 s each on 4 vCPUs (AMD EPYC, Intel Xeon).", "ωB97X-D3(BJ) relaxations of an anion, with its vibrations, and its single points in four functionals and with spin–orbit coupling, in PySCF, 5 runs (1 to 3 atoms): 4 to 484 s each on 4 vCPUs (AMD EPYC, Intel Xeon).", "CCSD(T) in a quadruple-zeta basis, in PySCF, 9 runs (1 to 2 atoms): 4 to 55 s each on 4 vCPUs (AMD EPYC, Intel Xeon).", "search over shapes, conformers and spins, with the learned potential OrbMol-v2 (2 atoms): 8 s on 4 vCPUs (Intel Xeon)."]}